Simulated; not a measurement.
{"material": "amorphous Ni₅₂Ir₃₉Ta₉", "nominal_atomic_percent": {"Ir": 39.0, "Ni": 52.0, "Ta": 9.0}, "how_its_cells_were_made": "The learned potential PET-MAD-S 1.6 cooled 6 melts of about 100 atoms (starting temperature 2000 to 2500 K) at 17 to 58 K/ps, with its pressure corrected to DFT's, to 45% of their starting temperature, and then to 300 K in a few ps. VASP, in r²SCAN at one k-point, without spin, then relaxed each glass's atoms and volume at 0 K. So fast a quench leaves more disorder than a real glass has, and the composition may really crystallise or unmix.", "cell": "Number 4 of 4. One cell's values scatter about the glass's.", "atoms_in_the_cell": {"Ir": 39, "Ni": 52, "Ta": 9}, "structure": {"method": "A learned potential's quench, relaxed in r²SCAN by VASP.", "cubic_cell_side_angstrom": 10.871, "positions_angstrom": {"Ir": [[6.17, 10.41, 7.17], [1.79, 9.13, 5.1], [5.38, 7.99, 0.11], [6.18, 6.43, 2.07], [1.58, 0.26, 9.59], [4.43, 8.92, 8.67], [3.57, 0.23, 7.45], [0.64, 6.73, 8.49], [1.96, 9.05, 7.65], [9.17, 0.91, 0.46], [5.39, 6.27, 6.3], [7.72, 5.51, 5.2], [3.06, 6.79, 9.97], [10.11, 8.34, 2.33], [3.17, 6.8, 7.42], [9.5, 4.98, 9.27], [0.88, 3.8, 5.72], [0.55, 2.73, 9.88], [3.81, 7.69, 2.28], [1.83, 5.05, 3.67], [10.0, 7.23, 10.73], [7.2, 1.7, 4.67], [7.91, 3.83, 3.25], [1.2, 3.58, 1.49], [4.5, 4.41, 8.11], [1.29, 1.67, 7.41], [7.73, 0.25, 9.11], [4.63, 0.4, 9.92], [6.75, 9.79, 4.68], [3.32, 1.04, 2.86], [1.52, 7.63, 0.88], [2.02, 9.75, 2.25], [4.5, 5.22, 3.55], [10.16, 6.44, 4.24], [0.64, 1.05, 1.44], [0.1, 10.68, 3.7], [6.71, 4.08, 1.01], [7.04, 8.61, 8.96], [10.67, 9.26, 8.88]], "Ni": [[7.41, 5.8, 7.79], [2.82, 4.15, 10.38], [10.13, 0.76, 8.65], [4.89, 3.11, 10.32], [8.25, 1.39, 7.0], [8.8, 9.77, 7.3], [2.82, 5.6, 1.41], [6.11, 8.95, 2.41], [3.21, 4.88, 5.82], [1.44, 7.5, 3.35], [6.88, 4.07, 9.38], [10.38, 4.1, 3.38], [7.91, 7.56, 3.6], [1.19, 2.26, 3.56], [9.56, 1.83, 3.13], [2.21, 0.75, 5.24], [5.06, 1.59, 1.17], [6.72, 10.42, 0.53], [4.36, 8.95, 6.13], [3.34, 7.14, 4.8], [1.26, 6.44, 5.82], [3.18, 2.26, 8.91], [0.8, 5.29, 10.54], [10.14, 3.09, 7.55], [9.54, 8.84, 4.73], [9.13, 3.31, 5.33], [3.37, 3.06, 4.25], [2.86, 9.31, 10.55], [9.09, 7.39, 8.37], [0.19, 9.73, 0.4], [5.4, 6.63, 8.78], [7.42, 1.78, 1.99], [4.93, 5.44, 0.01], [4.33, 10.13, 1.33], [2.77, 1.8, 0.39], [7.66, 3.62, 7.17], [4.04, 9.64, 3.84], [5.82, 0.36, 2.9], [8.96, 0.13, 5.17], [10.58, 8.07, 6.59], [6.85, 1.91, 10.58], [7.88, 8.1, 1.19], [5.61, 7.57, 4.28], [8.82, 9.42, 10.48], [8.72, 2.59, 9.32], [0.17, 10.43, 6.47], [3.53, 2.58, 6.56], [8.64, 5.86, 1.95], [10.67, 1.63, 5.44], [5.55, 2.88, 3.2], [3.83, 3.54, 1.77], [0.15, 5.84, 1.9]], "Ta": [[7.48, 7.91, 6.29], [8.48, 10.32, 2.64], [5.79, 1.99, 8.1], [9.42, 3.59, 0.83], [1.78, 4.41, 8.08], [4.79, 0.81, 5.18], [5.68, 3.79, 5.56], [9.87, 5.49, 6.64], [7.48, 6.27, 10.41]]}}, "density": {"method": "The volume that VASP's r²SCAN gave after the learned potential's quench.", "known_error": "Against 31 measured amorphous metals it was 3% high on average, and its root-mean-square error in a change was 9%.", "g_per_cm3": 15.7}, "resistivity": {"method": "Calculated by the Kubo–Greenwood formula, in r²SCAN without spin, by our plane-wave PAW DFT code, at 500 eV on a shifted 3×3×3 mesh. The formula's delta function is broadened to a half-width of 0.1 eV at 1/e of its height. The conductivity is averaged over the axes. The structure is VASP's relaxed one, with no thermal motion, so the temperature enters only by the Fermi function. Spin–orbit coupling, localisation beyond the cell, and a real sample's impurities, voids and surfaces are left out.", "known_error": "It narrowly missed our bar on 93 measured amorphous metals with under 40% of Mn, Fe and Co. It was about 10% low on average, and the root-mean-square error of the logarithm was 26% (32% among films), against 53% for one constant. By a split made afterwards, the 71 that are based on transition metals give 21% against 28%, with 83% of clearly different pairs in the right order, where our bar is 85%. All ten that measure over 300 µΩ cm came out at 0.4 to 0.7 of that. Only one of the 93 held nitrogen, and none was a boride or phosphide of an early transition metal.", "cautions": ["Some of these results are doubtful; see the notes after them."], "at_300_k_microohm_cm": 99.4, "at_other_broadenings_microohm_cm": {"0.05 eV": 105.0, "0.2 eV": 95.5, "0.4 eV": 95.0}, "notes_on_the_results": {"cautions": ["Among the 16 checked alloys that were calculated at under 100 µΩ cm, one constant did nearly as well as this method (27% against 24%), and so good a conductor can need a larger cell."]}}, "density_of_states": {"method": "Our sums over the same levels, in r²SCAN without spin, by our plane-wave PAW DFT code, each broadened by exp(−x²/s²) with s = 0.15 eV, and counting both spins.", "known_error": "It wasn't checked against measurements. A measured Sommerfeld coefficient is larger than the bare one, by the electrons' coupling to vibrations and spins.", "at_the_fermi_level_per_ev_and_atom": 1.2}, "run_times": ["r²SCAN ground state and Kubo–Greenwood sums in our DFT code (100 atoms): 265 s on 16 vCPUs (AMD EPYC)."]}